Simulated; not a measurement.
{"formula": "Mg3CdTe4", "space_group": "P-43m", "property": "barrier to an atom's migration", "of": {"atom": "Te", "mechanism": "interstitial", "path": "the easiest"}, "method": {"name": "HSE06 in a supercell, on paths from nudged elastic bands in the learned potential PET-MAD", "program": "The DFT code, with UPET 0.3.1 and ASE 3.30 for the paths", "known_error": "In our tests on 21 barriers of charged defects in insulators, nearly all of them vacancies, HSE06 missed the measured one by 0.16 eV on average and was too low in 17, where r²SCAN missed by 0.13 eV; none of those defects was neutral."}, "notes": ["The barrier is the least energy, above the lowest form of one isolated interstitial, at which the hops that were found join into an endless path. The energy to make the interstitial, its binding to other defects, and zero-point motion are left out.", "The supercell has 64 atoms and repeats every 12.9 Å, with the crystal's lattice held. The supercell is neutral, but its interstitial may pass charge to the crystal's bands, and a real one may be charged. The lattice is r²SCAN+rVV10's, and HSE06's own could give another barrier. Nothing is added to HSE06 for the dispersion forces that the ground state's method has.", "The potential's own values, the hops' lengths, the neighbours at the saddle and the size corrections come from structures that the learned potential PET-MAD relaxed and DFT didn't. The potential was trained on r²SCAN.", "Each energy has its own size correction, for the strain between the defect and its periodic copies, which the potential finds in a cell of 256 atoms.", "HSE06 samples the supercell's whole zone with one special k-point.", "For such a defect a potential can be much farther from DFT than for a simple ion in a salt.", "Fixed settings of the search for hops, unless a run says otherwise: BFGS relaxes the defect's forms to 0.015 eV/Å or for 150 steps, whichever comes first. A band starts with 5 to 9 images between its ends, and has springs of 1 eV/Å² and the improved tangent. FIRE moves it to 0.3 eV/Å or for 25 steps, and then, with its top image climbing and looser limits for the others, to 0.04 eV/Å or for 80 steps. A band that passes a resting place is split there. A top image that hasn't settled is then moved on its own, by BFGS. A hop is given up if its ends relax to other places, if over 0.12 eV/Å is left on its top image, or if an atom jumps over 2.2 Å between images. In a larger cell BFGS relaxes each form and saddle to 0.01 eV/Å or for 110 steps, with a saddle kept from moving along its band. Any band still running 120 minutes into the search is stopped, and so is any relaxation at 180 minutes.", "Fixed settings of DFT's correction of a hop: it takes up to 10 quasi-Newton steps, which start from the potential's force constants and move no atom over 0.2 Å. They end once the next is predicted to change the energy by under 0.02 eV, or 0.06 after the last that is allowed, and that change is added. A saddle whose first forces reach 0.15 eV/Å (rms) is also tested by a step off it, if any step is left. HSE06 takes its own such steps after the semilocal functional's, from that one's geometry and force constants wherever it has settled the cell.", "The values leave out spin–orbit coupling.", "The remaining notes are on the crystal's structure and ground state.", "The gap in r²SCAN+rVV10 is typically 20 to 30% too narrow, by our tests.", "With spin–orbit coupling a gap in r²SCAN+rVV10 is usually too narrow, so it needn't be nearer the real one than the gap without."], "caution": "Some of these results are doubtful; see the notes after them.", "structure": {"cell": {"a": 6.458}, "sites": [["Mg", "3c", 0, 0.5, 0.5], ["Cd", "1a", 0, 0, 0], ["Te", "4e", 0.253, 0.253, 0.253]], "relaxed_in": "r²SCAN+rVV10", "starting_structure": "an ordered model of a disordered alloy, made by putting other elements into a structure from the Materials Project or the Crystallography Open Database and relaxing it with the learned potential PET-OMat"}, "values": {"barrier_eV": 0.33, "path_crosses_the_crystal": "along ⟨110⟩, or along a like direction in a separate row", "hops_calculated_in_DFT": [{"between": "form A and form A", "atoms_move_by_Å": [1.83, 1.42, 1.42], "saddle_above_the_lowest_form_eV": 0.19}, {"between": "form A and form A", "atoms_move_by_Å": [1.74, 1.44, 1.44], "saddle_above_the_lowest_form_eV": 0.33}, {"between": "form B and form B", "atoms_move_by_Å": [1.75, 1.43, 1.43], "saddle_above_the_lowest_form_eV": 0.39}], "energy_above_the_lowest_form_eV": {"form A": 0.0, "form B": 0.1}, "neighbours_of_the_atom_that_moves_farthest": {"at_the_limiting_saddle": "1 Mg at 2.61 Å and 2 Te at 2.95 Å", "nearest_other_atom_there": "Mg at 3.45 Å", "nearest_Mg_there_had_they_not_moved": "1.90 Å"}, "size_correction_in_the_barrier_eV": -0.02, "by_the_learned_potential_alone": {"barrier_eV": 0.44, "energies_along_the_limiting_hop_without_size_correction_eV": [0.0, 0.13, 0.37, 0.46, 0.36, 0.11, 0.0], "limiting_hop_bows_by_Å": 0.0}}, "ground_state": {"method": "r²SCAN+rVV10", "program": "dft", "energy_above_hull_meV_per_atom": 2, "magnetic_order": "none"}, "notes_on_the_results": {"notes": ["As the potential relaxes it, without DFT, the interstitial can rest in several forms. Form A is a pair of Te atoms 2.78 Å apart, in place of one on a site of Te. Form B, which is 0.10 eV higher, is a pair of Te atoms 2.79 Å apart, in place of one on a site of Te.", "For the lowest interstitial, the limiting saddle and the other form, DFT's energy is that of a structure which the potential relaxed and DFT didn't, since DFT's forces on it were already small.", "For comparison, r²SCAN+rVV10 by the DFT code puts the limiting saddle 0.33 eV above the same form of the interstitial, with the same correction for the cell's size, where HSE06 has 0.33. The semilocal functional's forces were already small for the interstitial and the saddle, which it left as the potential had relaxed them.", "The interstitial and the saddle were both started with a spin, and ended with none.", "On the interstitial and the saddle as the potential had relaxed them, HSE06 found forces of 0.05 and 0.05 eV/Å (rms), so small that the gain from relaxing was only estimated.", "HSE06's barrier was sought only for the easiest path. In the semilocal functional, the easiest path takes 0.33 eV, and joining hops into one network in all three directions takes 0.34 eV, by a calculation that rests partly on structures which only the potential relaxed.", "In the supercell the potential has 0.46 eV for the saddle that limits its own easiest path, and on the same structures, with no atom moved, a second potential, PET-OMat, has 0.36 eV.", "The search follows a limited number of forms and hops, and can miss a lower path. Of 22 candidate hops, 16 were followed to a saddle, and 8 of those proved to be several hops in a row."]}, "run_times": {"this_property": ["HSE06 single point (8 atoms, 3×3×3 k-mesh): 11 s on 16 vCPUs (AMD EPYC).", "HSE06 single point, 7 runs (65 atoms, 1 k-point, spin-polarised): 1.8 to 2.7 min each on 32 vCPUs (AMD EPYC), summing to 16 min.", "The learned potential PET-MAD, relaxations and nudged elastic bands for an interstitial's hops (65 atoms, at least 16 paths, minima and saddles relaxed again with 257 atoms): 23 min on 16 vCPUs (AMD EPYC).", "The learned potential PET-MAD, finite-difference Hessian to precondition DFT's steps, 5 runs (65 atoms): 40 to 52 s each on 4 vCPUs (AMD EPYC), summing to 3.9 min.", "r²SCAN+rVV10 single point, 5 runs (65 atoms, 1 k-point, spin-polarised): 26 to 37 s each on 16 vCPUs (AMD EPYC), summing to 2.6 min.", "Together these used 16 vCPU-hours."]}}